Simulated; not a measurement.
{"formula": "C13H14O6", "space_group": "P-1", "property": "orbital make-up of the electronic states", "method": {"name": "r²SCAN+rVV10, with Löwdin's projections of the states", "program": "our DFT code", "known_error": "In our tests on 61 crystals, our DFT code and VASP agreed within 0.05 eV on a centre and 1 point on a share nine times in ten, but another choice of orbitals often changes a share by 10 to 60% of itself, and typically moves a centre by 0.1 eV, or by 0.3 for an early metal's d and 0.7 for a metal's p."}, "notes": ["Our DFT code projects the states on free atoms' orbitals, made orthogonal by Löwdin's method, and our own script averages over energy, so counts and shares are approximate.", "A shell's centre is the mean energy of the middle 80% of its filled states, over all its element's atoms, and its marks are the means around their 10% and 90% points. Its count includes its share of the bonds, so a formally empty shell has one too.", "What a shell has below the lowest energy that is counted, as in the 2s bands of N, O and F, is left out, so its count can be short.", "Energies are from the valence-band top, and states are counted down to −12 eV. A shell may have gaps between its marks, so its centre is a mean and needn't be a level. Weight in a distant band can pull a mark far out, and the centre too.", "The shares of the highest filled and the lowest empty state are means over any states that are degenerate with them. Those within 0.3 eV can differ, since a flatter band nearby can outweigh that state.", "The rest of the states lies in shells that aren't named, such as most elements' outer s, or in no orbital, as between the atoms.", "The remaining notes are on the crystal's structure and ground state.", "In a crystal of molecules, the gap in r²SCAN+rVV10 was typically 35 to 45% narrower than by G₀W₀ in our tests."], "values": {"filled_shells": {"C 2p": {"electrons_per_atom": 2.7, "centre_eV": -4.46, "lower_mark_eV": -9.0, "upper_mark_eV": -1.2}, "H 1s": {"electrons_per_atom": 0.7, "centre_eV": -4.74, "lower_mark_eV": -9.8, "upper_mark_eV": -1.9}, "O 2p": {"electrons_per_atom": 4.5, "centre_eV": -3.32, "lower_mark_eV": -7.7, "upper_mark_eV": -0.4}}, "shares_within_0.3_eV_of_the_valence_band_top_percent": {"O 2p": 64, "C 2p": 33, "H 1s": 1, "the rest": 2}, "shares_within_0.3_eV_of_the_conduction_band_bottom_percent": {"C 2p": 78, "O 2p": 17, "H 1s": 1, "the rest": 4}, "shares_of_the_highest_filled_state_percent": {"O 2p": 60, "C 2p": 37, "H 1s": 1, "the rest": 2}, "shares_of_the_lowest_empty_state_percent": {"C 2p": 79, "O 2p": 16, "H 1s": 1, "the rest": 3}}, "structure": {"cell": {"a": 4.568, "b": 9.524, "c": 13.992, "alpha": 87.2, "beta": 86.18, "gamma": 79.38}, "sites": [["C", "2i", 0.0416, 0.0199, 0.1655], ["C", "2i", 0.0508, 0.3348, 0.9264], ["C", "2i", 0.0665, 0.6776, 0.4755], ["C", "2i", 0.0781, 0.902, 0.1077], ["C", "2i", 0.0821, 0.207, 0.8679], ["C", "2i", 0.1591, 0.8211, 0.4619], ["C", "2i", 0.1544, 0.9708, 0.7535], ["C", "2i", 0.2209, 0.1325, 0.1381], ["C", "2i", 0.2773, 0.1979, 0.7868], ["C", "2i", 0.2929, 0.4451, 0.2647], ["C", "2i", 0.3153, 0.0796, 0.7298], ["C", "2i", 0.3582, 0.3461, 0.1823], ["C", "2i", 0.4682, 0.9364, 0.3548], ["H", "2i", 0.0296, 0.0933, 0.5509], ["H", "2i", 0.0422, 0.348, 0.5869], ["H", "2i", 0.0913, 0.3197, 0.4623], ["H", "2i", 0.0544, 0.4881, 0.2734], ["H", "2i", 0.1665, 0.5672, 0.9672], ["H", "2i", 0.1825, 0.8797, 0.7083], ["H", "2i", 0.2329, 0.8958, 0.0453], ["H", "2i", 0.2579, 0.5929, 0.4881], ["H", "2i", 0.2699, 0.8487, 0.5233], ["H", "2i", 0.3011, 0.3999, 0.1137], ["H", "2i", 0.3658, 0.3892, 0.3313], ["H", "2i", 0.4117, 0.5339, 0.2509], ["H", "2i", 0.4024, 0.2825, 0.7694], ["H", "2i", 0.4077, 0.7051, 0.8246], ["O", "2i", 0.1526, 0.6587, 0.0026], ["O", "2i", 0.1784, 0.2363, 0.2014], ["O", "2i", 0.2029, 0.4282, 0.9072], ["O", "2i", 0.3699, 0.815, 0.3791], ["O", "2i", 0.3885, 0.1302, 0.0672], ["O", "2i", 0.389, 0.0471, 0.3964]], "relaxed_in": "r²SCAN+rVV10", "starting_structure": "a measured one from the Crystallography Open Database"}, "ground_state": {"method": "r²SCAN+rVV10", "program": "our DFT code", "energy_above_hull_meV_per_atom": 177, "magnetic_order": "none"}, "notes_on_the_results": {"notes": ["The remaining notes are on the crystal's structure and ground state.", "Its volume ends 6% smaller than in the measured structure from which it began. The calculation leaves out thermal and zero-point expansion."]}, "run_times": {"this_property": ["Our DFT code, r²SCAN+rVV10 single point with density of states (66 atoms, 54 k-points, 312-point k-mesh for the density of states): 4.6 min on 16 vCPUs (Intel Xeon)."]}}